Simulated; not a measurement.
{"formula": "Au4Ga3", "space_group": "I4/mmm", "property": "surface energy and work function", "of": {"face": "(1 0 1)", "termination": "half a plane of Ga, with Au at 0.55 Å beneath it as cut"}, "method": {"name": "r²SCAN on a slab", "program": "dft", "known_error": "In our r²SCAN tests, work functions were 0.2 eV too low on average and up to 0.7 (37 faces of 16 crystals), and five elements' mean surface energies within 21% of measurement; compounds' are untested."}, "notes": ["The surface stress is rough: in our test on one face of a metal, it went from 0.8 to 1.9 N/m with the mesh and the thickness.", "The cut leaves half of one plane on each side, and a face that ends in a whole plane can have very different values.", "The cut breaks 26.3 Au–Ga (2.74 to 2.88 Å), 11.7 Au–Au (2.98 Å) and 5.8 Ga–Ga (2.99 Å) bonds per nm², for the two new faces together.", "The slab is bare and stoichiometric. A learned potential (PET-OMat) chose its cut and starting positions, from which r²SCAN relaxed it, with its middle held. A reconstruction may have been missed, and no other thickness was tried.", "The values leave out spin–orbit coupling."], "caution": "Some of these results are doubtful; see the notes after them.", "values": {"surface_energy_J_per_m2": 0.67, "work_function_eV": 4.44, "tensile_surface_stress_averaged_over_directions_N_per_m": -0.1, "outer_atoms_move_out_from_slab_middle_A": {"Ga": -0.81}}, "structure": {"cell": {"a": 3.611, "c": 18.641}, "sites": [["Au", "4e", 0, 0, 0.1541], ["Au", "4e", 0, 0, 0.4279], ["Ga", "2a", 0, 0, 0], ["Ga", "4e", 0, 0, 0.292]], "relaxed_in": "r²SCAN", "starting_structure": "a calculated one from the Alexandria database", "slab": {"atoms": 56, "thickness_A": 14.2, "surface_cell": {"a": 7.22, "b": 9.66, "gamma": 100.8}}}, "ground_state": {"method": "r²SCAN", "program": "dft", "energy_above_hull_meV_per_atom": 59, "magnetic_order": "none"}, "notes_on_the_results": {"notes": ["Relaxing moves Ga atoms by up to 1.1 Å, so the values are of a face that has rearranged, and may no longer end as it was cut.", "Another cut of this face gives 0.76 J/m²."]}, "run_times": {"this_property": ["The learned potential PET-OMat, first guess at the structure, which DFT may not use (7 atoms): 8 s on 4 vCPUs (Intel Xeon).", "The learned potential PET-OMat, screening and relaxations of candidate slabs, 3 runs (at most 112 atoms): from 56 s (1 face) to 8.2 min (14 faces) on 16 vCPUs, summing to 11 min.", "r²SCAN relaxation in a fixed cell, 4 runs (cell with vacuum): from 26 s (14 atoms, 100 k-points, 6 steps) to 3.0 min (56 atoms, 20 k-points, 7 steps) on 16 vCPUs (Intel Xeon), summing to 6.0 min.", "r²SCAN single point, 4 runs: from 76 s (14 atoms, 912 k-points) to 3.4 min (56 atoms, 48 k-points, cell with vacuum) on 16 vCPUs (Intel Xeon), summing to 8.4 min.", "r²SCAN single point, 4 runs: from 51 s (14 atoms, 225 k-points, cell with vacuum) to 2.4 min (7 atoms, 1,716 k-points) on 4 vCPUs (Intel Xeon), summing to 6.8 min.", "Together these used 7.1 vCPU-hours.", "These runs were for 4 cuts of its faces together."]}}